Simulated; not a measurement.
{"formula": "NaCuTe", "space_group": "P4/nmm", "property": "Bader charges", "method": {"name": "r²SCAN, with Bader's analysis of the density", "program": "our DFT code", "known_error": "In our tests on over 100 crystals, our DFT code's and VASP's mean charges of an element differed by 0.01 e in the median, and by about 0.3 e at most, in perchlorates, where our DFT code's match a calculation with all the electrons."}, "notes": ["A Bader charge is not an oxidation state: in a salt it's usually smaller, and in an alloy it also counts how the atoms share the space.", "Our own script averages the atoms' charges, and gives any maximum of the density on a bond between two like atoms of a non-metal or metalloid to those atoms.", "The values leave out spin–orbit coupling.", "The remaining notes are on the crystal's structure and ground state.", "A real form can lie above another if it is made at high pressure or temperature. DFT can also misrank two forms, as r²SCAN puts rutile above anatase, and hcp Co above bcc.", "r²SCAN puts Cu's and Ag's filled d levels too high, so such a compound's gap is typically 0.6 to 1.1 eV too narrow, and can close.", "With spin–orbit coupling a gap in r²SCAN is usually too narrow, so it needn't be nearer the real one than the gap without."], "caution": "The crystal's structure or ground state is in some doubt; see the notes after the results.", "values": {"mean_charges_e": {"Na": 0.84, "Cu": 0.17, "Te": -1.01}, "mean_basin_volumes_Å3": {"Na": 9.8, "Cu": 15.5, "Te": 42.3}}, "structure": {"origin_choice": 2, "cell": {"a": 4.361, "c": 7.106}, "sites": [["Na", "2c", 0.25, 0.25, 0.3261], ["Cu", "2a", 0.75, 0.25, 0], ["Te", "2c", 0.25, 0.25, 0.7781]], "relaxed_in": "r²SCAN", "starting_structure": "a measured one from the Crystallography Open Database"}, "ground_state": {"method": "r²SCAN", "program": "our DFT code", "energy_above_hull_meV_per_atom": 34, "magnetic_order": "none"}, "notes_on_the_results": {"notes": ["The remaining notes are on the crystal's structure and ground state.", "Another structure of this formula, one built by analogy with a form of KCuTe, in space group P6_3/mmc, lies 16 meV per atom below the crystal."]}, "run_times": {"this_property": ["Our DFT code, r²SCAN single point with Bader charges (6 atoms, 294 k-points): 9 s on 4 vCPUs (AMD EPYC)."]}}